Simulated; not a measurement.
{"formula": "Sb8Te9", "space_group": "R-3m", "property": "dilute substitutional solute", "of": {"solute": "Zr"}, "method": {"name": "r²SCAN+rVV10 supercell, relaxed in a fixed cell and corrected for its strain", "program": "dft", "known_error": "In pure non-magnetic metals, plain r²SCAN missed 22 measured heats of solution by 0.13 eV on average and up to 0.5, 32 changes of volume by 0.6 Å³ and up to 3.8, with transition metals' the worst, and 18 bindings with a vacancy by 0.07 eV and up to 0.2, and all three heats at saturation were 0.3 to 0.7 eV too high; no compound was checked."}, "notes": ["One atom of Zr took the place of one of Sb or Te in a supercell of 136 atoms that repeats every 11.4 Å, and the atoms were relaxed in the fixed cell. Each of nine unlike sites was calculated.", "An element's sites are numbered in the order in which the structure lists them.", "The values leave out spin–orbit coupling."], "caution": "Some of these results are doubtful; see the notes after them.", "structure": {"cell": {"a": 4.293, "c": 103.94}, "sites": [["Sb", "6c", 0, 0, 0.1179], ["Sb", "6c", 0, 0, 0.174], ["Sb", "6c", 0, 0, 0.3523], ["Sb", "6c", 0, 0, 0.4133], ["Te", "3a", 0, 0, 0], ["Te", "6c", 0, 0, 0.0637], ["Te", "6c", 0, 0, 0.2343], ["Te", "6c", 0, 0, 0.2981], ["Te", "6c", 0, 0, 0.4676]], "relaxed_in": "r²SCAN+rVV10", "starting_structure": "a measured one from the Crystallography Open Database"}, "values": {"replaces": "Sb", "site": ["Sb", "6c", 0, 0, 0.3523], "heat_of_solution_from_its_element_eV": -1.87, "chemical_potential_of_the_replaced_atom_for_that_heat_from_its_element_eV": -0.02, "heat_of_solution_at_saturation_eV": 0.89, "change_of_volume_Å3_per_solute_atom": 0.7}, "ground_state": {"method": "r²SCAN+rVV10", "program": "dft", "energy_above_hull_meV_per_atom": 0, "magnetic_order": "none"}, "notes_on_the_results": {"notes": ["Its heat of solution on Sb3 is −1.87 eV, counted from ω-Zr (space group P6/mmm, lower in r²SCAN+rVV10 than its usual form), so dissolving it gives off heat. That is for the growth of the host that favours the solute most, with a chemical potential, counted from the element at 0 K, of −0.02 eV for Sb, in equilibrium with solid Sb₂Te₃ from the Materials Project. The heat would be −1.86 eV on Sb4, −1.78 eV on Sb1, 0.17 eV on Sb2, 0.50 eV on Te5, 0.50 eV on Te4, 0.59 eV on Te2, 0.87 eV on Te3 and 0.95 eV on Te1, in the growth that favours each. At saturation the heat on Sb3 is 0.89 eV, with chemical potentials, counted from the elements at 0 K, of −2.74 eV for Zr and 0.00 eV for Sb, in equilibrium with elemental Sb and solid ZrTe₂ from the Materials Project. The higher the heat at saturation, the less dissolves.", "With the Zr on Sb3, relaxing moves the nearest atoms: 6 Te by 0.15 Å inwards on average. The Zr ends 0.15 Å off the site, and as nearest neighbours has 6 Te at 2.92 to 2.95 Å. By the cell's stress and the host's bulk modulus, each atom of Zr would swell the crystal by 0.7 Å³, or 2% of a mean atom's volume. The Zr has next to no moment.", "On Sb4 the Zr would change the volume by +0.5 Å³, and has 6 Te at 2.92 to 2.94 Å. On Sb1 it would change the volume by +0.5 Å³, and has 6 Te at 2.93 Å. On Sb2 it would change the volume by −3.8 Å³, ends 0.74 Å off the site, and has 3 Te at 2.97 Å and 3 Sb at 3.01 Å. On Te5 it would change the volume by −12.9 Å³, ends 1.31 Å off the site, and has 6 Sb at 2.87 to 3.08 Å.", "No site between the atoms was calculated. Each cell was relaxed again after the Zr had been pushed 0.3 Å off its place, so that no symmetry could hold it. That lowered the cell's energy by 1.81 eV for the lone Zr on Te1, and the results above are for that form. A lower form may still have been missed. Zero-point motion and the entropy of vibrations are left out.", "Only the neutral solute was calculated. The host's bands only touch or overlap slightly, so the real crystal may have a gap, and a charged solute may then cost less.", "The remaining notes are on the crystal's structure and ground state.", "The ground state's bands, in r²SCAN+rVV10, touch or overlap only slightly, and that functional can close a real gap.", "Spin–orbit coupling takes the ground state's density of states at the Fermi level from 0.01 to 0.03 per eV per atom."]}, "run_times": {"this_property": ["Choice of a supercell: 2 s on 16 vCPUs (AMD EPYC).", "r²SCAN+rVV10 single point (17 atoms, 120 k-points): 12 s on 16 vCPUs (AMD EPYC).", "r²SCAN+rVV10 single point, 23 runs: from 16 s (17 atoms, 120 k-points) to 6.8 min (136 atoms, 15 k-points) on 16 vCPUs (AMD EPYC), summing to 88 min.", "r²SCAN+rVV10 relaxation in a fixed cell, 30 runs (136 atoms, 4 k-points): from 2.2 min (7 steps) to 34 min (spin-polarised, 21 steps) on 16 vCPUs (AMD EPYC), summing to 2.7 h.", "Together these used 67 vCPU-hours.", "Its runs, timed or not, include those on the perfect crystal, but not any shared ones behind its elements' energies and its competing phases."]}}